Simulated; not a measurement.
{"formula": "AgBi2Se3F", "space_group": "P2_1/m", "property": "electric field gradients and quadrupole couplings", "method": {"name": "r²SCAN", "program": "dft", "known_error": "In our tests on 74 crystals, 83 quadrupole couplings of various elements lay typically 10% from the measured ones, and within 25% four times in five, though small ones can be far off."}, "notes": ["The gradients are for atoms at rest. Vzz is the tensor's principal value of largest size. A coupling is the size of eQVzz/h, for the isotope's tabulated quadrupole moment Q (Stone, IAEA, INDC(NDS)-0833, 2021, and for Bi arXiv:2503.19488). A site's number counts its element's sites in the structure's order. The gradients are calculated with harder PAW data than usual, which can change the gradients at elements other than Bi by about a tenth.", "Spin–orbit coupling is left out, which can move the gradients at and beside Bi. In our tests it moved some heavy elements' by next to nothing, and Bi's in Bi₂Se₃ by over half.", "The remaining notes are on the crystal's structure and ground state.", "The ground state's two gaps alone don't show whether spin–orbit coupling has inverted the bands.", "r²SCAN puts Cu's and Ag's filled d levels too high, so such a compound's gap is typically 0.6 to 1.1 eV too narrow, and can close.", "With spin–orbit coupling a gap in r²SCAN is usually too narrow, unless the bands are inverted, so it needn't be nearer the real one than the gap without."], "caution": "Some of these results are doubtful; see the notes after them.", "structure": {"cell": {"a": 6.891, "b": 4.184, "c": 12.413, "beta": 104.92}, "sites": [["Ag", "2e", -0.0389, 0.25, 0.3668], ["Bi", "2e", 0.2254, 0.25, 0.9384], ["Bi", "2e", 0.4481, 0.25, 0.3461], ["Se", "2e", 0.0752, 0.25, 0.1481], ["Se", "2e", 0.3115, 0.25, 0.7233], ["Se", "2e", 0.7596, 0.25, 0.5522], ["F", "2e", 0.609, 0.25, 1.0165]], "relaxed_in": "r²SCAN", "starting_structure": "a calculated one from the Open Quantum Materials Database"}, "values": {"sites": {"Ag": {"Vzz_1e21_V_per_m2": 3.26, "asymmetry": 0.9}, "Bi1": {"Vzz_1e21_V_per_m2": -38.9, "asymmetry": 0.03, "Vzz_axis": "at 89° to its shortest bond (to F)", "isotope": "209Bi", "quadrupole_coupling_size_MHz": 396, "highest_NQR_line_MHz": 66.1}, "Bi2": {"Vzz_1e21_V_per_m2": 7.63, "asymmetry": 0.4, "Vzz_axis": "along a", "isotope": "209Bi", "quadrupole_coupling_size_MHz": 77.8, "highest_NQR_line_MHz": 12.8}, "Se1": {"Vzz_1e21_V_per_m2": 5.99, "asymmetry": 0.01}, "Se2": {"Vzz_1e21_V_per_m2": -16.5, "asymmetry": 0.2}, "Se3": {"Vzz_1e21_V_per_m2": -2.42, "asymmetry": 0.66}, "F": {"Vzz_1e21_V_per_m2": -5.0, "asymmetry": 0.35}}}, "ground_state": {"method": "r²SCAN", "program": "dft", "energy_above_hull_meV_per_atom": 56, "magnetic_order": "none"}, "notes_on_the_results": {"notes": ["By Löwdin's projections, Bi1's p orbital along the axis of Vzz holds 0.75 electrons, and the two across it 0.57 each on average; Bi2's p orbital along the axis of Vzz holds 0.76 electrons, and the two across it 0.77 each on average. These counts move charge from anions to cations, so they compare only between sites with like neighbours, and to about 0.03 electron. In our tests an imbalance of under 0.2 electron followed the gradient poorly.", "Where the asymmetry is near 1, Vzz's sign and axis say little.", "The remaining notes are on the crystal's structure and ground state.", "The crystal's relaxation moved far from the starting structure."]}, "run_times": {"this_property": ["r²SCAN single point with electric field gradients (14 atoms, 135 k-points, 800 eV cutoff): 32 s on 16 vCPUs (AMD EPYC).", "r²SCAN single point (14 atoms, 135 k-points): 16 s on 16 vCPUs (AMD EPYC).", "Together these used 13 vCPU-minutes."]}}